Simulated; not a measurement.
{"formula": "SrAuSi3", "space_group": "I4mm", "property": "relaxed structure and ground state", "method": {"name": "r²SCAN+rVV10", "program": "dft", "spin_orbit_shift_from": {"band gap": "r²SCAN+rVV10+SOC", "formation energy": "r²SCAN+rVV10+SOC"}, "in_general": "The crystal is relaxed with density functional theory in a plane-wave PAW code, using r²SCAN+rVV10, with spin. That is r²SCAN, a meta-GGA functional, with the nonlocal rVV10 term for dispersion forces. DFT starts from a learned potential's guess (PET-MAD or PET-OMat) where that lies near the starting structure, and from the starting structure too where the guess goes far. A few collinear magnetic orders are tried wherever a moment survives, and the relaxation keeps the starting symmetry unless such an order lowers it. All this is at 0 K, for perfectly ordered crystals, without zero-point energy, spin–orbit coupling or a Hubbard U."}, "values": {"volume_Å3_per_atom": 19.22, "density_g_per_cm3": 6.37, "formation_energy_eV_per_atom": -0.393, "cohesive_energy_eV_per_atom": 4.43, "band_gap_eV": 0.0, "formation_energy_with_spin_orbit_eV_per_atom": -0.414, "band_gap_with_spin_orbit_eV": 0.0, "magnetic_order": "none"}, "structure": {"cell": {"a": 4.406, "c": 9.901}, "sites": [["Sr", "2a", 0, 0, 0], ["Au", "2a", 0, 0, 0.366], ["Si", "2a", 0, 0, 0.6192], ["Si", "4b", 0, 0.5, 0.2431]], "relaxed_in": "r²SCAN+rVV10", "starting_structure": "a calculated one from the Materials Project", "before_relaxation": {"space_group": "I4mm", "cell": {"a": 4.428, "c": 9.91}, "sites": [["Sr", "2a", 0, 0, 0], ["Au", "2a", 0, 0, 0.3658], ["Si", "2a", 0, 0, 0.6205], ["Si", "4b", 0, 0.5, 0.2432]]}}, "notes_on_the_results": {"notes": ["Relaxed SrAuSi₃: space group I4mm, 5 atoms in the primitive cell, 19.22 Å³ per atom, 6.37 g/cm³", "Neighbours: Sr has 12 Si (4 at 3.26, 4 at 3.33 and 4 at 3.36 Å) and 4 Au at 3.39 Å [1 more Si at 3.77 Å]. Au has 5 Si (1 at 2.51 and 4 at 2.52 Å) and 4 Sr at 3.39 Å. Si1 has 1 Au at 2.51 Å, 4 Si at 2.52 Å and 4 Sr at 3.33 Å [1 more Sr at 3.77 Å]. Si2 has 2 Au at 2.52 Å, 2 Si at 2.52 Å and 4 Sr (2 at 3.26 and 2 at 3.36 Å) [4 more Si at 3.12 Å].", "Formation energy: −0.393 eV per atom, from fcc Sr (space group Fm-3m, ferromagnetic in r²SCAN+rVV10, unlike the real metal; the moments lower it by about 8 meV per atom), fcc Au (space group Fm-3m) and Si (space group Fd-3m).", "Magnetism: no moments survive from a start with parallel spins.", "Band gap (r²SCAN+rVV10): none, so it is a metal. The density of states at the Fermi level, averaged over about 0.1 eV, is 0.24 per eV per atom.", "In r²SCAN+rVV10 it is a metal with spin–orbit coupling and without it. The coupling lowers the density of states at the Fermi level by 0.01 per eV per atom, to 0.23.", "In r²SCAN+rVV10 the coupling lowers the formation energy by 0.021 eV per atom, to −0.414."]}, "run_times": {"this_calculation": ["r²SCAN+rVV10 single point, 4 runs (5 atoms): from 7 s (400 k-points, light settings) to 11 s (972 k-points) on 4 vCPUs (AMD EPYC), summing to 36 s.", "r²SCAN+rVV10 relaxation (5 atoms, 400 k-points, 5 steps): 11 s on 4 vCPUs (AMD EPYC).", "r²SCAN+rVV10 single point with band energies (5 atoms, 512 k-points, bands at 199 k-points): 19 s on 4 vCPUs (AMD EPYC).", "r²SCAN+rVV10 single point with density of states (5 atoms, 243 k-points, 1,944-point k-mesh for the density of states): 11 s on 4 vCPUs (AMD EPYC).", "r²SCAN+rVV10+SOC single point with density of states (5 atoms, 243 k-points, 1,944-point k-mesh for the density of states): 10 s on 16 vCPUs (AMD EPYC).", "Together these used 7.8 vCPU-minutes."]}}